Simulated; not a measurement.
{"formula": "LaAgTa2O7", "space_group": "I-4m2", "property": "Pockels effect", "method": {"name": "r²SCAN perturbation theory for χ⁽²⁾, the Raman tensors, the Born charges and the vibrations at Γ, in a clamped cell at 0 K and at low optical frequency", "program": "The DFT code, with our own scripts for combining those by Veithen, Gonze and Ghosez's formula", "known_error": "In our tests on ten bulk crystals with gaps over 1.5 eV in r²SCAN, a main entry was typically 16% from the measured one and 0.6 to 1.3 times it, but three or four times off against films of AlN and GaN, and other entries were rougher."}, "notes": ["r is in Voigt's notation, with x, y and z along a, b and c. Symmetry gives the entries that aren't listed, and all change sign in the inverted crystal.", "Each largest value is over all polarisations of the light and directions of the field. The field's sense, which isn't given, is the one that makes r positive, and its parts' signs follow that.", "A field E changes the refractive index n by −n³rE/2.", "The values leave out spin–orbit coupling.", "The remaining notes are on the crystal's structure and ground state.", "r²SCAN puts Cu's and Ag's filled d levels too high, so such a compound's gap is typically 0.8 to 1.5 eV too narrow, and can close.", "With spin–orbit coupling a gap in r²SCAN is usually too narrow, so it needn't be nearer the real one than the gap without."], "values": {"largest_r_pm_per_V": 1.32, "largest_n3r_pm_per_V": 12.0, "largest_n3r_over_the_permittivity_along_the_field_pm_per_V": 0.62, "of_the_largest_r": {"light_polarised": "at θ = 49° from z and φ = 0° from x", "field": "at θ = 69° from z and φ = 0° from x", "electrons_part_pm_per_V": -0.35, "ions_part_pm_per_V": 1.67, "clamped_permittivity_along_the_field": 43.4, "vibrations_that_give_most": [{"frequency_cm-1": 72, "part_pm_per_V": 2.31, "kinetic_energy": "62% on La, 22% on Ta and 15% on O"}, {"frequency_cm-1": 249, "part_pm_per_V": 1.28, "kinetic_energy": "95% on O"}, {"frequency_cm-1": 87, "part_pm_per_V": -1.04, "kinetic_energy": "82% on Ta"}]}, "of_the_largest_n3r_over_the_permittivity": {"light_polarised": "along a", "field": "along c", "refractive_index": 2.075, "r_pm_per_V": 0.84, "electrons_part_pm_per_V": -0.32, "ions_part_pm_per_V": 1.16, "clamped_permittivity_along_the_field": 12.1, "vibrations_that_give_most": [{"frequency_cm-1": 92, "part_pm_per_V": 0.76, "kinetic_energy": "83% on Ag"}, {"frequency_cm-1": 318, "part_pm_per_V": 0.27, "kinetic_energy": "100% on O"}]}, "r_pm_per_V": {"r51": -1.24, "r13": -0.84}, "electrons_parts_pm_per_V": {"r51": 0.31, "r13": 0.32}, "ions_parts_pm_per_V": {"r51": -1.55, "r13": -1.16}, "refractive_indices_for_light_polarised": {"across c": 2.075, "along c": 2.103}}, "structure": {"cell": {"a": 3.886, "c": 21.496}, "sites": [["Ag", "2a", 0, 0, 0], ["La", "2c", 0, 0.5, 0.25], ["Ta", "4f", 0, 0.5, 0.6446], ["O", "2d", 0, 0.5, 0.75], ["O", "4e", 0, 0, 0.1637], ["O", "4e", 0, 0, 0.3352], ["O", "4f", 0, 0.5, 0.5613]], "relaxed_in": "r²SCAN", "starting_structure": "a calculated one from the Materials Project"}, "ground_state": {"method": "r²SCAN", "program": "dft", "energy_above_hull_meV_per_atom": 57, "magnetic_order": "none"}, "notes_on_the_results": {"notes": ["The electrons' response keeps r²SCAN's own gap, which is about 1.9 eV on its k-mesh, though a mesh can miss the band edges. The cell is clamped, as above its acoustic resonances, so the part that a piezoelectric strain adds is left out.", "An assumed error of 0.06 eV/Å² in the force constants could change the largest r by about 0.22 pm/V.", "The product n³r is largest for about the same light and field as r."]}, "run_times": {"this_property": ["r²SCAN DFPT Raman tensors and χ⁽²⁾ with their ground state (11 atoms, 72 k-points, 243-point k-mesh for the density and further k-points of its own for the field's response): 1.7 min on 16 vCPUs (Intel Xeon).", "r²SCAN DFPT Γ-point phonons, permittivity and Born charges with their ground state (11 atoms, 100 k-points, further k-points of its own for the field's response): 62 s on 16 vCPUs (Intel Xeon).", "Together these used 44 vCPU-minutes."]}}